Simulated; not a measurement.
{"formula": "CrFe2SnC", "space_group": "C2/m", "property": "relaxed structure and formation energy", "method": {"name": "r²SCAN", "program": "dft", "known_error": "On magnetic metals in our tests, it missed measured formation enthalpies by 0.08 eV per atom and volumes by 2% on average. Its competing phases and elements may have used any of our builds. Put on one zero, their energies agreed within 0.13 meV per atom in nine of ten, but about one magnetic run in fifty ended in another state."}, "notes": ["A learned potential took the relaxation's first steps, and DFT finished it. No distortion of lower symmetry was looked for, except any that an order of spins or orbitals brings, so the crystal may be unstable against one.", "The values with spin–orbit coupling rest on a further run, with no atom moved and the spins started along c. All the others leave it out.", "The hull is built from a list of measured and predicted phases of these elements, in the same method. Most of those were relaxed by a learned potential and then loosely by DFT, which in a few left the potential's cell as it was.", "In our tests the cohesive energies of 22 transition metals missed by 0.4 eV per atom on average, and a compound carries its elements' errors in proportion.", "The states at the Fermi level are averaged over about 0.1 eV.", "Our list of phases has no other structure of this formula, so none was compared.", "r²SCAN puts the magnetic metals Cr, Fe and Co too low in energy beside many of their compounds, so one that has been made can seem unstable, most of all where that element is among its competing phases. In our tests, the formation energies of CoSb, Co₂P, Zr₂Co, HfCo₂, FeGe, FeSi and Cr₃Si lay about 0.1 to 0.2 eV per atom above measured ones, but those of Pt's alloys with Cr or Fe (CrPt₃, FePt, FePt₃ and Fe₃Pt) lay about as far below. r²SCAN puts grey tin, the reference for Sn, about 0.1 eV per atom too far below white tin, the metal (against the real difference in Mehl et al., arXiv:2010.07168). So a metal's formation energy can be about 0.1 eV too high for each Sn atom, as our fit to measured intermetallics also finds, with a wide scatter. That changes its energy above the hull only where elemental Sn is a competing phase.", "r²SCAN can give a metal moments that are too large, or that the real one lacks, and can choose the wrong order."], "structure": {"cell": {"a": 5.719, "b": 5.438, "c": 4.095, "beta": 92.19}, "sites": [["Cr", "2a", 0, 0, 0], ["Fe", "4f", 0.25, 0.25, 0.5], ["Sn", "2b", 0, 0.5, 0], ["C", "2c", 0, 0, 0.5]], "relaxed_in": "r²SCAN", "before_relaxation": {"source": "a calculated one from the Alexandria database", "space_group": "P4/mmm", "cell": {"a": 3.907, "c": 3.918}, "sites": [["Cr", "1a", 0, 0, 0], ["Fe", "2e", 0, 0.5, 0.5], ["Sn", "1c", 0.5, 0.5, 0], ["C", "1b", 0, 0, 0.5]]}}, "values": {"formation_energy_eV_per_atom": 0.129, "energy_above_hull_meV_per_atom": 130, "cohesive_energy_eV_per_atom": 4.61, "band_gap_eV": 0.0, "states_at_fermi_level_per_eV_per_atom": 0.42, "unenhanced_sommerfeld_coefficient_mJ_per_K2_per_mol_of_atoms": 0.99, "density_g_per_cm3": 7.68, "volume_Å3_per_atom": 12.73, "magnetic_order": "antiferromagnetic", "kind_of_order_is_decided_in_this_method": true, "net_moment_μB_per_formula_unit": 0.0, "formation_energy_with_spin_orbit_eV_per_atom": 0.129, "band_gap_with_spin_orbit_eV": 0.0, "states_at_fermi_level_with_spin_orbit_per_eV_per_atom": 0.42, "dimensions_of_bonding": 3, "is_polar": false, "nearest_neighbours_Å": {"Fe–C": 1.97, "Cr–C": 2.05, "Cr–Sn": 2.72}, "neighbours": {"Cr": "2 C at 2.05 Å (180° apart), 4 Sn (2 at 2.72 and 2 at 2.86 Å) and 8 Fe (4 at 2.80 and 4 at 2.88 Å)", "Fe": "2 C at 1.97 Å (180° apart), 4 Fe (2 at 2.72 and 2 at 2.86 Å), 4 Cr (2 at 2.80 and 2 at 2.88 Å) and 4 Sn (2 at 2.80 and 2 at 2.88 Å)", "Sn": "4 Cr (2 at 2.72 and 2 at 2.86 Å) and 8 Fe (4 at 2.80 and 4 at 2.88 Å) [cuboctahedron]", "C": "4 Fe at 1.97 Å and 2 Cr at 2.05 Å [CFe₄Cr₂ octahedron]"}, "shortest_distances_of_other_pairs_Å": {"Cr–Cr": 3.95, "Sn–Sn": 3.95}, "lowest_mixture_of_other_formulas": [{"formula": "Fe", "share_of_atoms": 0.4}, {"formula": "Cr3C2", "space_group": "Pnma", "share_of_atoms": 0.333, "formation_energy_eV_per_atom": -0.004, "structure_is_from": "the Materials Project"}, {"formula": "Sn", "share_of_atoms": 0.2}, {"formula": "C", "share_of_atoms": 0.067}], "energy_above_that_mixture_meV_per_atom": 130}, "notes_on_the_results": {"notes": ["The crystal's relaxation began in space group P4/mmm with 5 atoms in the primitive cell, and didn't keep that symmetry.", "The formation energy is relative to antiferromagnetic bcc Cr, ferromagnetic bcc Fe, grey Sn and graphite."]}, "run_times": {"relaxation_and_ground_state": ["The learned potential PET-OMat, first guess at the structure, which DFT may not use (5 atoms): 9 s on 4 vCPUs (AMD EPYC).", "r²SCAN single point, 18 runs: from 7 s (5 atoms, 686 k-points, light settings) to 28 s (10 atoms, 360 k-points, spin-polarised, light settings) on 4 vCPUs (AMD EPYC), summing to 4.7 min.", "r²SCAN single point, 3 runs (10 atoms, spin-polarised): from 10 s (7×7×7 k-mesh, light settings) to 18 s (700 k-points) on 16 vCPUs (AMD EPYC), summing to 38 s.", "r²SCAN relaxation (5 atoms, 640 k-points, spin-polarised, 10 steps): 27 s on 4 vCPUs (AMD EPYC).", "r²SCAN relaxation, 2 runs (spin-polarised): 12 s (10 atoms, 7×7×7 k-mesh, 8 steps) and 12 s (5 atoms, 588 k-points, 6 steps) on 16 vCPUs (AMD EPYC).", "r²SCAN single point (10 atoms, 294 k-points, spin-polarised, light settings): 72 s on 4 vCPUs (AMD EPYC).", "r²SCAN single point with band energies (10 atoms, 700 k-points, bands at 424 k-points, spin-polarised): 25 s on 16 vCPUs (AMD EPYC).", "r²SCAN single point with density of states (10 atoms, 144 k-points, 1,152-point k-mesh for the density of states, spin-polarised): 20 s on 16 vCPUs (AMD EPYC).", "r²SCAN+SOC single point with density of states (10 atoms, 144 k-points, 1,152-point k-mesh for the density of states): 60 s on 16 vCPUs (AMD EPYC).", "Together these used 71 vCPU-minutes."]}}